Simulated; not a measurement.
{"series": "A vacancy of O at the interface, for amorphous HfO₂ between electrodes, by the electrode", "what_changes": "the electrode", "about": "These values are gathered from the members' own records, and the series may have further members that aren't given here. A pair of members is compared in the methods that have both. The methods disagree on it if two put it in opposite orders, each by more than any stated margin, and it's otherwise too close to tell if one is within that margin. Signs are counted likewise. A percentage is null where the mean size is within the margin. Agreement between methods doesn't show that they're right.", "quantities": [{"quantity": "the formation energy at the electrode's Fermi level, with atoms from their elements, in eV", "methods_and_checks": ["Plane-wave PAW DFT, with waves that fade out about a cutoff of 510 eV and end at 561, a shifted 2×2×1 k-mesh and 0.2 eV of Gaussian smearing, extrapolated to none. The meta-GGA r²SCAN relaxed all the atoms, and so did the screened hybrid HSE06 for a defect that was put over 3.5 Å into the oxide. The other values, with the meta-GGA LAK's and the GGA PBEsol's, are single points on r²SCAN's structures. Each functional's last run had a search for lower electronic states, and a free spin unless a note says otherwise. A hybrid gives the oxide the widest gap of these, and is the least suited to the metal. Against 10 measured barriers for electrons, in stacks with stoichiometric interfaces, HSE06 was 1.34 eV off on average (42% of their size), mostly too low. That failed our check, as it did no better between like cases than predicting no change. Against 8 measured barriers for electrons, in stacks with oxidised interfaces, HSE06 was 0.80 eV off on average (25% of their size), mostly too low. That failed our check, as it did no better between like cases than predicting no change. A defect's shift of the barrier had the measured sign in 9 of 9 cases in HSE06, as a median over sites, though 7 of those medians were under 0.1 eV. No formation energy or size of a shift was checked. The members also differ in their sites' own bonding. Each stack has its own density, of 6 to 11 × 10¹³ defects per cm², and no energy is corrected to a lone defect."], "members": [{"member": "Pt(111), 2.1 Å from the electrode's outer plane at interface 1, where O115 had two Hf and one Pt", "note": "In r²SCAN the bonding also changed over 5 Å from the defect (9 bonds), which is particular to this model, and the bands' shifts include that dipole. Atoms there moved by up to 1.0 Å, so in another cell the energy could differ by half an eV or more. With a free spin HSE06 makes a false magnet of this electrode (0.46 μB on its average atom), so its values here have no spin. With a free spin LAK makes a false magnet of this electrode (0.43 μB on its average atom), so its values here have no spin. ", "HSE06": 1.97, "LAK": 2.11, "r²SCAN": 2.26, "PBEsol": 2.23}, {"member": "Pt(111), 2.1 Å from the electrode's outer plane at interface 2, where O81 had two Hf and one Pt", "note": "With a free spin HSE06 makes a false magnet of this electrode (0.46 μB on its average atom), so its values here have no spin. With a free spin LAK makes a false magnet of this electrode (0.43 μB on its average atom), so its values here have no spin. ", "HSE06": 1.5, "LAK": 1.61, "r²SCAN": 1.83, "PBEsol": 1.83}, {"member": "Ru(0001), 2.2 Å from the electrode's outer plane at interface 1, where O120 had three Hf and one Ru", "note": "In r²SCAN the bonding also changed over 5 Å from the defect (Hf146–O152), which is particular to this model, and the bands' shifts include that dipole. With a free spin HSE06 makes a false magnet of this electrode (0.26 μB on its average atom), so its values here have no spin. In LAK the spins of far atoms differ from the clean stack's, which adds noise to that energy. ", "HSE06": 3.78, "LAK": 3.82, "r²SCAN": 3.97, "PBEsol": 3.88}, {"member": "Ru(0001), 2.3 Å from the electrode's outer plane at interface 2, where O84 had three Hf and one Ru", "note": "In every relaxation with r²SCAN the vacancy hopped or its surroundings rebonded, so those values are of what it became. The place, bonds and peaks given are the first site's, and it may now lie several Å from there. In r²SCAN O166 has left its site, 2.1 Å from the electrode's outer plane at interface 2, for a place 2.6 Å away and 2.4 Å from the electrode's outer plane at interface 2. So the values are of the defect together with that rearrangement. With a free spin HSE06 makes a false magnet of this electrode (0.26 μB on its average atom), so its values here have no spin. In LAK the spins of far atoms differ from the clean stack's, which adds noise to that energy. ", "HSE06": 3.58, "LAK": 3.85, "r²SCAN": 3.94, "PBEsol": 3.81}, {"member": "TaN(001) with 4.8 more O per nm², 2.0 Å from the electrode's outer plane at interface 1, where O263 had two Hf and one Ta", "note": "In r²SCAN N114 has left its site, in the electrode's outer plane at interface 1, for a place 2.1 Å away and 1.5 Å from the electrode's outer plane at interface 1. So the values are of the defect together with that rearrangement. It's only metastable here: a relaxation in which the vacancy hopped or its surroundings rebonded gave a lower formation energy, of about 3.54 eV in r²SCAN. ", "HSE06": 4.65, "LAK": 4.35, "r²SCAN": 4.79, "PBEsol": 5.0}, {"member": "TaN(001) with 4.8 more O per nm², 2.0 Å from the electrode's outer plane at interface 2, where O308 had two Hf and one Ta", "note": "In r²SCAN N7 has left its own site and taken the O's, so the values include that move, and the vacancy is no longer at the place given. The barrier's shift is this form's, and not the defect's in general. In r²SCAN another form, in which no atom has left its site, is 0.42 eV higher, and at this cell's density shifts it by −0.16 eV instead of −0.04. ", "HSE06": 4.77, "LAK": 4.82, "r²SCAN": 5.03, "PBEsol": 5.0}, {"member": "TaN(001), 1.9 Å from the electrode's outer plane at interface 2, where O150 had two Hf and one Ta", "note": "In r²SCAN N2 has left its own site and taken the O's, so the values include that move, and the vacancy is no longer at the place given. In r²SCAN the bonding also changed over 5 Å from the defect (Ta21–O204), which is particular to this model, and the bands' shifts include that dipole. The barrier's shift is this form's, and not the defect's in general. In r²SCAN another form, in which no atom has left its site, is 0.12 eV higher, and at this cell's density shifts it by −0.03 eV instead of +0.22. ", "HSE06": 5.35, "LAK": 5.23, "r²SCAN": 5.56, "PBEsol": 5.28}, {"member": "TaN(001), 2.1 Å from the electrode's outer plane at interface 1, where O193 had three Hf and one Ta", "HSE06": 6.15, "LAK": 6.5, "r²SCAN": 6.51, "PBEsol": 6.08}, {"member": "TiN(001) with 5.2 more O per nm², 2.1 Å from the electrode's outer plane at interface 1, where O287 had one Hf and one Ti", "note": "In r²SCAN this glass's bands lie about 0.3 eV higher in its middle than near its faces, which a charged defect feels, and which the given edges average out. ", "HSE06": 3.33, "LAK": 3.88, "r²SCAN": 3.62, "PBEsol": 3.13}, {"member": "TiN(001) with 5.2 more O per nm², 2.1 Å from the electrode's outer plane at interface 2, where O248 had two Hf and one Ti", "note": "In r²SCAN O271 has left its site, 4.4 Å from the electrode's outer plane at interface 2, in the amorphous HfO₂, for a place 1.9 Å away and 2.8 Å from the electrode's outer plane at interface 2. So the values are of the defect together with that rearrangement. In r²SCAN the bonding also changed over 5 Å from the defect (Hf168–O289 and Hf203–O243), which is particular to this model, and the bands' shifts include that dipole. Atoms there moved by up to 0.7 Å, so in another cell the energy could differ by half an eV or more. The barrier's shift is this form's, and not the defect's in general. In r²SCAN another form, in which no atom has left its site, is 0.02 eV higher, and at this cell's density shifts it by −0.38 eV instead of −0.55. In r²SCAN this glass's bands lie about 0.3 eV higher in its middle than near its faces, which a charged defect feels, and which the given edges average out. ", "HSE06": 4.49, "LAK": 4.89, "r²SCAN": 4.7, "PBEsol": 4.22}, {"member": "TiN(001), 2.0 Å from the electrode's outer plane at interface 1, where O150 had two Hf and one Ti", "HSE06": 5.72, "LAK": 5.99, "r²SCAN": 6.02, "PBEsol": 5.64}, {"member": "TiN(001), 2.2 Å from the electrode's outer plane at interface 2, where O261 had three Hf and one Ti", "note": "In r²SCAN N18 has left its own site and taken the O's, so the values include that move, and the vacancy is no longer at the place given. The barrier's shift is this form's, and not the defect's in general. In r²SCAN another form, in which no atom has left its site, is 1.11 eV higher, and at this cell's density shifts it by +0.01 eV instead of +0.12. ", "HSE06": 5.06, "LAK": 5.42, "r²SCAN": 5.5, "PBEsol": 5.25}, {"member": "TiN(111) with 5.2 more O per nm², 1.3 Å from the electrode's outer plane at interface 1, where O268 had three Ti and one Hf", "note": "In r²SCAN N83 has left its own site and taken the O's, so the values include that move, and the vacancy is no longer at the place given. The barrier's shift is this form's, and not the defect's in general. In r²SCAN another form, in which no atom has left its site, is 0.11 eV higher, and at this cell's density shifts it by −0.06 eV instead of +0.18. In PBEsol the oxide's inner atoms hold a little charge at the Fermi level, in the tails of the electrode's states or in states of their own. The clean oxide has filled states of its own in its gap, 0.7 and 1.3 eV under the Fermi level in r²SCAN. With a free spin HSE06 makes a false magnet of this electrode (0.12 μB on its average atom), so its values here have no spin. The Ti-ended electrode has taken more than the further oxygen, and has left three or four neutral O vacancies through the film, so this oxide is reduced, and most of its inner sites lie near one. ", "HSE06": 5.39, "LAK": 5.46, "r²SCAN": 5.74, "PBEsol": 5.62}, {"member": "TiN(111) with 5.2 more O per nm², 1.6 Å from the electrode's outer plane at interface 2, where O275 had three Hf and three Ti", "note": "In LAK, r²SCAN and PBEsol the oxide's inner atoms hold a little charge at the Fermi level, in the tails of the electrode's states or in states of their own. The clean oxide has filled states of its own in its gap, 0.7 and 1.3 eV under the Fermi level in r²SCAN. With a free spin HSE06 makes a false magnet of this electrode (0.12 μB on its average atom), so its values here have no spin. The Ti-ended electrode has taken more than the further oxygen, and has left three or four neutral O vacancies through the film, so this oxide is reduced, and most of its inner sites lie near one. ", "HSE06": 4.98, "LAK": 5.28, "r²SCAN": 5.36, "PBEsol": 5.0}, {"member": "Ti₃AlC(001), 1.8 Å from the electrode's outer plane at interface 1, where O237 had two Hf and one Al", "note": "In r²SCAN and PBEsol the oxide's inner atoms hold a little charge at the Fermi level, in the tails of the electrode's states or in states of their own. With a free spin HSE06 makes a false magnet of this electrode (0.10 μB on its average atom), so its values here have no spin. In LAK the spins of far atoms differ from the clean stack's, which adds noise to that energy.", "HSE06": 5.46, "LAK": 5.58, "r²SCAN": 5.65, "PBEsol": 5.31}, {"member": "Ti₃AlC(001), 2.1 Å from the electrode's outer plane at interface 2, where O217 had two Hf and one Ti", "note": "The barrier's shift is this form's, and not the defect's in general. In r²SCAN another form is 0.06 eV higher, and at this cell's density shifts it by +0.14 eV instead of +0.02. In r²SCAN and PBEsol the oxide's inner atoms hold a little charge at the Fermi level, in the tails of the electrode's states or in states of their own. With a free spin HSE06 makes a false magnet of this electrode (0.10 μB on its average atom), so its values here have no spin.", "HSE06": 5.58, "LAK": 5.77, "r²SCAN": 5.85, "PBEsol": 5.61}, {"member": "W(110) with 6.2 more O per nm², 1.4 Å from the electrode's outer plane at interface 2, where O181 had three W and one Hf", "HSE06": 4.67, "LAK": 4.76, "r²SCAN": 4.85, "PBEsol": 4.68}, {"member": "W(110) with 6.2 more O per nm², 1.5 Å from the electrode's outer plane at interface 1, where O97 had two W and one Hf", "HSE06": 4.03, "LAK": 4.12, "r²SCAN": 4.29, "PBEsol": 4.16}, {"member": "W(110), 1.2 Å from the electrode's outer plane at interface 1, where O82 had three W and one Hf", "note": "In r²SCAN this glass's bands lie about 0.3 eV lower in its middle than near its faces, which a charged defect feels, and which the given edges average out. ", "HSE06": 3.99, "LAK": 4.07, "r²SCAN": 4.28, "PBEsol": 4.16}, {"member": "W(110), 1.3 Å from the electrode's outer plane at interface 2, where O149 had three W and one Hf", "note": "In r²SCAN this glass's bands lie about 0.3 eV lower in its middle than near its faces, which a charged defect feels, and which the given edges average out. ", "HSE06": 4.08, "LAK": 4.25, "r²SCAN": 4.29, "PBEsol": 4.12}], "agreement": {"margin": 0.05, "all methods": {"on_each_member's_sign": {"agree": 20, "disagree": 0}, "on_each_pair's_order": {"agree": 168, "disagree": 7, "too_close_to_tell": 15}}, "LAK against HSE06": {"on_each_member's_sign": {"agree": 20, "disagree": 0}, "on_each_pair's_order": {"agree": 177, "disagree": 5, "too_close_to_tell": 8}, "mean_difference": 0.162, "mean_absolute_difference_as_percent_of_the_mean_size": 4.6, "mean_absolute_difference_in_changes_between_members_as_percent_of_their_mean_size": 15.8}, "r²SCAN against HSE06": {"on_each_member's_sign": {"agree": 20, "disagree": 0}, "on_each_pair's_order": {"agree": 183, "disagree": 1, "too_close_to_tell": 6}, "mean_difference": 0.275, "mean_absolute_difference_as_percent_of_the_mean_size": 6.2, "mean_absolute_difference_in_changes_between_members_as_percent_of_their_mean_size": 6.9}, "PBEsol against HSE06": {"on_each_member's_sign": {"agree": 20, "disagree": 0}, "on_each_pair's_order": {"agree": 176, "disagree": 1, "too_close_to_tell": 13}, "mean_difference": 0.074, "mean_absolute_difference_as_percent_of_the_mean_size": 3.6, "mean_absolute_difference_in_changes_between_members_as_percent_of_their_mean_size": 15.6}}}, {"quantity": "the shift of the electron barrier at the nearer interface, scaled in proportion to 10¹⁴ defects per cm², in eV", "methods_and_checks": ["Plane-wave PAW DFT, with waves that fade out about a cutoff of 510 eV and end at 561, a shifted 2×2×1 k-mesh and 0.2 eV of Gaussian smearing, extrapolated to none. The meta-GGA r²SCAN relaxed all the atoms, and so did the screened hybrid HSE06 for a defect that was put over 3.5 Å into the oxide. The other values, with the meta-GGA LAK's and the GGA PBEsol's, are single points on r²SCAN's structures. Each functional's last run had a search for lower electronic states, and a free spin unless a note says otherwise. A hybrid gives the oxide the widest gap of these, and is the least suited to the metal. Against 10 measured barriers for electrons, in stacks with stoichiometric interfaces, HSE06 was 1.34 eV off on average (42% of their size), mostly too low. That failed our check, as it did no better between like cases than predicting no change. Against 8 measured barriers for electrons, in stacks with oxidised interfaces, HSE06 was 0.80 eV off on average (25% of their size), mostly too low. That failed our check, as it did no better between like cases than predicting no change. A defect's shift of the barrier had the measured sign in 9 of 9 cases in HSE06, as a median over sites, though 7 of those medians were under 0.1 eV. No formation energy or size of a shift was checked. The members also differ in their sites' own bonding. Each stack has its own density, of 6 to 11 × 10¹³ defects per cm², and no energy is corrected to a lone defect."], "members": [{"member": "Pt(111), 2.1 Å from the electrode's outer plane at interface 1, where O115 had two Hf and one Pt", "note": "In r²SCAN the bonding also changed over 5 Å from the defect (9 bonds), which is particular to this model, and the bands' shifts include that dipole. Atoms there moved by up to 1.0 Å, so in another cell the energy could differ by half an eV or more. With a free spin HSE06 makes a false magnet of this electrode (0.46 μB on its average atom), so its values here have no spin. With a free spin LAK makes a false magnet of this electrode (0.43 μB on its average atom), so its values here have no spin. "}, {"member": "Pt(111), 2.1 Å from the electrode's outer plane at interface 2, where O81 had two Hf and one Pt", "note": "With a free spin HSE06 makes a false magnet of this electrode (0.46 μB on its average atom), so its values here have no spin. With a free spin LAK makes a false magnet of this electrode (0.43 μB on its average atom), so its values here have no spin. ", "HSE06": 0.02, "LAK": 0.02, "r²SCAN": 0.02, "PBEsol": 0.02}, {"member": "Ru(0001), 2.2 Å from the electrode's outer plane at interface 1, where O120 had three Hf and one Ru", "note": "In r²SCAN the bonding also changed over 5 Å from the defect (Hf146–O152), which is particular to this model, and the bands' shifts include that dipole. With a free spin HSE06 makes a false magnet of this electrode (0.26 μB on its average atom), so its values here have no spin. In LAK the spins of far atoms differ from the clean stack's, which adds noise to that energy. ", "HSE06": -0.21, "LAK": -0.21, "r²SCAN": -0.19, "PBEsol": -0.17}, {"member": "TaN(001) with 4.8 more O per nm², 2.0 Å from the electrode's outer plane at interface 1, where O263 had two Hf and one Ta", "note": "In r²SCAN N114 has left its site, in the electrode's outer plane at interface 1, for a place 2.1 Å away and 1.5 Å from the electrode's outer plane at interface 1. So the values are of the defect together with that rearrangement. It's only metastable here: a relaxation in which the vacancy hopped or its surroundings rebonded gave a lower formation energy, of about 3.54 eV in r²SCAN. ", "HSE06": -0.06, "LAK": -0.05, "r²SCAN": -0.04, "PBEsol": -0.03}, {"member": "TaN(001) with 4.8 more O per nm², 2.0 Å from the electrode's outer plane at interface 2, where O308 had two Hf and one Ta", "note": "In r²SCAN N7 has left its own site and taken the O's, so the values include that move, and the vacancy is no longer at the place given. The barrier's shift is this form's, and not the defect's in general. In r²SCAN another form, in which no atom has left its site, is 0.42 eV higher, and at this cell's density shifts it by −0.16 eV instead of −0.04. ", "HSE06": -0.09, "LAK": -0.06, "r²SCAN": -0.05, "PBEsol": -0.04}, {"member": "TaN(001), 1.9 Å from the electrode's outer plane at interface 2, where O150 had two Hf and one Ta", "note": "In r²SCAN N2 has left its own site and taken the O's, so the values include that move, and the vacancy is no longer at the place given. In r²SCAN the bonding also changed over 5 Å from the defect (Ta21–O204), which is particular to this model, and the bands' shifts include that dipole. The barrier's shift is this form's, and not the defect's in general. In r²SCAN another form, in which no atom has left its site, is 0.12 eV higher, and at this cell's density shifts it by −0.03 eV instead of +0.22. ", "HSE06": 0.3}, {"member": "TaN(001), 2.1 Å from the electrode's outer plane at interface 1, where O193 had three Hf and one Ta", "HSE06": 0.09, "LAK": 0.09, "r²SCAN": 0.09, "PBEsol": 0.08}, {"member": "TiN(001) with 5.2 more O per nm², 2.1 Å from the electrode's outer plane at interface 1, where O287 had one Hf and one Ti", "note": "In r²SCAN this glass's bands lie about 0.3 eV higher in its middle than near its faces, which a charged defect feels, and which the given edges average out. ", "HSE06": -0.3, "r²SCAN": -0.27, "PBEsol": -0.23}, {"member": "TiN(001) with 5.2 more O per nm², 2.1 Å from the electrode's outer plane at interface 2, where O248 had two Hf and one Ti", "note": "In r²SCAN O271 has left its site, 4.4 Å from the electrode's outer plane at interface 2, in the amorphous HfO₂, for a place 1.9 Å away and 2.8 Å from the electrode's outer plane at interface 2. So the values are of the defect together with that rearrangement. In r²SCAN the bonding also changed over 5 Å from the defect (Hf168–O289 and Hf203–O243), which is particular to this model, and the bands' shifts include that dipole. Atoms there moved by up to 0.7 Å, so in another cell the energy could differ by half an eV or more. The barrier's shift is this form's, and not the defect's in general. In r²SCAN another form, in which no atom has left its site, is 0.02 eV higher, and at this cell's density shifts it by −0.38 eV instead of −0.55. In r²SCAN this glass's bands lie about 0.3 eV higher in its middle than near its faces, which a charged defect feels, and which the given edges average out. ", "HSE06": -0.72, "LAK": -0.66, "r²SCAN": -0.64, "PBEsol": -0.58}, {"member": "TiN(001), 2.0 Å from the electrode's outer plane at interface 1, where O150 had two Hf and one Ti", "HSE06": -0.05, "LAK": -0.02, "r²SCAN": -0.03, "PBEsol": -0.05}, {"member": "TiN(001), 2.2 Å from the electrode's outer plane at interface 2, where O261 had three Hf and one Ti", "note": "In r²SCAN N18 has left its own site and taken the O's, so the values include that move, and the vacancy is no longer at the place given. The barrier's shift is this form's, and not the defect's in general. In r²SCAN another form, in which no atom has left its site, is 1.11 eV higher, and at this cell's density shifts it by +0.01 eV instead of +0.12. ", "HSE06": 0.14, "LAK": 0.15, "r²SCAN": 0.14, "PBEsol": 0.14}, {"member": "TiN(111) with 5.2 more O per nm², 1.3 Å from the electrode's outer plane at interface 1, where O268 had three Ti and one Hf", "note": "In r²SCAN N83 has left its own site and taken the O's, so the values include that move, and the vacancy is no longer at the place given. The barrier's shift is this form's, and not the defect's in general. In r²SCAN another form, in which no atom has left its site, is 0.11 eV higher, and at this cell's density shifts it by −0.06 eV instead of +0.18. In PBEsol the oxide's inner atoms hold a little charge at the Fermi level, in the tails of the electrode's states or in states of their own. The clean oxide has filled states of its own in its gap, 0.7 and 1.3 eV under the Fermi level in r²SCAN. With a free spin HSE06 makes a false magnet of this electrode (0.12 μB on its average atom), so its values here have no spin. The Ti-ended electrode has taken more than the further oxygen, and has left three or four neutral O vacancies through the film, so this oxide is reduced, and most of its inner sites lie near one. ", "HSE06": 0.27, "LAK": 0.22, "r²SCAN": 0.21, "PBEsol": 0.16}, {"member": "TiN(111) with 5.2 more O per nm², 1.6 Å from the electrode's outer plane at interface 2, where O275 had three Hf and three Ti", "note": "In LAK, r²SCAN and PBEsol the oxide's inner atoms hold a little charge at the Fermi level, in the tails of the electrode's states or in states of their own. The clean oxide has filled states of its own in its gap, 0.7 and 1.3 eV under the Fermi level in r²SCAN. With a free spin HSE06 makes a false magnet of this electrode (0.12 μB on its average atom), so its values here have no spin. The Ti-ended electrode has taken more than the further oxygen, and has left three or four neutral O vacancies through the film, so this oxide is reduced, and most of its inner sites lie near one. ", "LAK": -0.21, "r²SCAN": -0.2, "PBEsol": -0.14}, {"member": "Ti₃AlC(001), 1.8 Å from the electrode's outer plane at interface 1, where O237 had two Hf and one Al", "note": "In r²SCAN and PBEsol the oxide's inner atoms hold a little charge at the Fermi level, in the tails of the electrode's states or in states of their own. With a free spin HSE06 makes a false magnet of this electrode (0.10 μB on its average atom), so its values here have no spin. In LAK the spins of far atoms differ from the clean stack's, which adds noise to that energy.", "HSE06": -0.03, "LAK": 0.0, "r²SCAN": -0.01, "PBEsol": -0.01}, {"member": "Ti₃AlC(001), 2.1 Å from the electrode's outer plane at interface 2, where O217 had two Hf and one Ti", "note": "The barrier's shift is this form's, and not the defect's in general. In r²SCAN another form is 0.06 eV higher, and at this cell's density shifts it by +0.14 eV instead of +0.02. In r²SCAN and PBEsol the oxide's inner atoms hold a little charge at the Fermi level, in the tails of the electrode's states or in states of their own. With a free spin HSE06 makes a false magnet of this electrode (0.10 μB on its average atom), so its values here have no spin.", "HSE06": 0.01, "LAK": 0.03, "r²SCAN": 0.03, "PBEsol": 0.04}, {"member": "W(110) with 6.2 more O per nm², 1.4 Å from the electrode's outer plane at interface 2, where O181 had three W and one Hf", "HSE06": 0.14, "LAK": 0.12, "r²SCAN": 0.11, "PBEsol": 0.1}, {"member": "W(110) with 6.2 more O per nm², 1.5 Å from the electrode's outer plane at interface 1, where O97 had two W and one Hf", "HSE06": -0.03, "LAK": -0.02, "r²SCAN": -0.02, "PBEsol": -0.01}, {"member": "W(110), 1.2 Å from the electrode's outer plane at interface 1, where O82 had three W and one Hf", "note": "In r²SCAN this glass's bands lie about 0.3 eV lower in its middle than near its faces, which a charged defect feels, and which the given edges average out. ", "HSE06": 0.09, "LAK": 0.1, "r²SCAN": 0.09, "PBEsol": 0.07}, {"member": "W(110), 1.3 Å from the electrode's outer plane at interface 2, where O149 had three W and one Hf", "note": "In r²SCAN this glass's bands lie about 0.3 eV lower in its middle than near its faces, which a charged defect feels, and which the given edges average out. ", "HSE06": 0.03, "LAK": 0.05, "r²SCAN": 0.03, "PBEsol": 0.03}]}, {"quantity": "the energy of moving that O atom to a place between the electrode's inner atoms, in eV", "methods_and_checks": ["Plane-wave PAW DFT, with waves that fade out about a cutoff of 510 eV and end at 561, a shifted 2×2×1 k-mesh and 0.2 eV of Gaussian smearing, extrapolated to none. The meta-GGA r²SCAN relaxed all the atoms, and so did the screened hybrid HSE06 for a defect that was put over 3.5 Å into the oxide. The other values, with the meta-GGA LAK's and the GGA PBEsol's, are single points on r²SCAN's structures. Each functional's last run had a search for lower electronic states, and a free spin unless a note says otherwise. A hybrid gives the oxide the widest gap of these, and is the least suited to the metal. Against 10 measured barriers for electrons, in stacks with stoichiometric interfaces, HSE06 was 1.34 eV off on average (42% of their size), mostly too low. That failed our check, as it did no better between like cases than predicting no change. Against 8 measured barriers for electrons, in stacks with oxidised interfaces, HSE06 was 0.80 eV off on average (25% of their size), mostly too low. That failed our check, as it did no better between like cases than predicting no change. A defect's shift of the barrier had the measured sign in 9 of 9 cases in HSE06, as a median over sites, though 7 of those medians were under 0.1 eV. No formation energy or size of a shift was checked. The members also differ in their sites' own bonding. Each stack has its own density, of 6 to 11 × 10¹³ defects per cm², and no energy is corrected to a lone defect."], "members": [{"member": "Pt(111), 2.1 Å from the electrode's outer plane at interface 1, where O115 had two Hf and one Pt", "note": "In r²SCAN the bonding also changed over 5 Å from the defect (9 bonds), which is particular to this model, and the bands' shifts include that dipole. Atoms there moved by up to 1.0 Å, so in another cell the energy could differ by half an eV or more. With a free spin HSE06 makes a false magnet of this electrode (0.46 μB on its average atom), so its values here have no spin. With a free spin LAK makes a false magnet of this electrode (0.43 μB on its average atom), so its values here have no spin. ", "HSE06": 2.93, "LAK": 3.08, "r²SCAN": 3.28, "PBEsol": 3.36}, {"member": "Pt(111), 2.1 Å from the electrode's outer plane at interface 2, where O81 had two Hf and one Pt", "note": "With a free spin HSE06 makes a false magnet of this electrode (0.46 μB on its average atom), so its values here have no spin. With a free spin LAK makes a false magnet of this electrode (0.43 μB on its average atom), so its values here have no spin. ", "HSE06": 2.46, "LAK": 2.58, "r²SCAN": 2.84, "PBEsol": 2.97}, {"member": "Ru(0001), 2.2 Å from the electrode's outer plane at interface 1, where O120 had three Hf and one Ru", "note": "In r²SCAN the bonding also changed over 5 Å from the defect (Hf146–O152), which is particular to this model, and the bands' shifts include that dipole. With a free spin HSE06 makes a false magnet of this electrode (0.26 μB on its average atom), so its values here have no spin. In LAK the spins of far atoms differ from the clean stack's, which adds noise to that energy. ", "HSE06": 4.85, "LAK": 4.91, "r²SCAN": 4.88, "PBEsol": 4.67}, {"member": "Ru(0001), 2.3 Å from the electrode's outer plane at interface 2, where O84 had three Hf and one Ru", "note": "In every relaxation with r²SCAN the vacancy hopped or its surroundings rebonded, so those values are of what it became. The place, bonds and peaks given are the first site's, and it may now lie several Å from there. In r²SCAN O166 has left its site, 2.1 Å from the electrode's outer plane at interface 2, for a place 2.6 Å away and 2.4 Å from the electrode's outer plane at interface 2. So the values are of the defect together with that rearrangement. With a free spin HSE06 makes a false magnet of this electrode (0.26 μB on its average atom), so its values here have no spin. In LAK the spins of far atoms differ from the clean stack's, which adds noise to that energy. ", "HSE06": 4.66, "LAK": 4.95, "r²SCAN": 4.86, "PBEsol": 4.6}, {"member": "TaN(001), 1.9 Å from the electrode's outer plane at interface 2, where O150 had two Hf and one Ta", "note": "In r²SCAN N2 has left its own site and taken the O's, so the values include that move, and the vacancy is no longer at the place given. In r²SCAN the bonding also changed over 5 Å from the defect (Ta21–O204), which is particular to this model, and the bands' shifts include that dipole. The barrier's shift is this form's, and not the defect's in general. In r²SCAN another form, in which no atom has left its site, is 0.12 eV higher, and at this cell's density shifts it by −0.03 eV instead of +0.22. ", "HSE06": 4.82, "LAK": 4.12, "r²SCAN": 4.53, "PBEsol": 4.58}, {"member": "TaN(001), 2.1 Å from the electrode's outer plane at interface 1, where O193 had three Hf and one Ta", "HSE06": 5.62, "LAK": 5.39, "r²SCAN": 5.48, "PBEsol": 5.38}, {"member": "TiN(001), 2.0 Å from the electrode's outer plane at interface 1, where O150 had two Hf and one Ti", "HSE06": 7.38, "LAK": 7.9, "r²SCAN": 7.62, "PBEsol": 7.19}, {"member": "TiN(001), 2.2 Å from the electrode's outer plane at interface 2, where O261 had three Hf and one Ti", "note": "In r²SCAN N18 has left its own site and taken the O's, so the values include that move, and the vacancy is no longer at the place given. The barrier's shift is this form's, and not the defect's in general. In r²SCAN another form, in which no atom has left its site, is 1.11 eV higher, and at this cell's density shifts it by +0.01 eV instead of +0.12. ", "HSE06": 6.72, "LAK": 7.33, "r²SCAN": 7.09, "PBEsol": 6.8}, {"member": "TiN(111) with 5.2 more O per nm², 1.3 Å from the electrode's outer plane at interface 1, where O268 had three Ti and one Hf", "note": "In r²SCAN N83 has left its own site and taken the O's, so the values include that move, and the vacancy is no longer at the place given. The barrier's shift is this form's, and not the defect's in general. In r²SCAN another form, in which no atom has left its site, is 0.11 eV higher, and at this cell's density shifts it by −0.06 eV instead of +0.18. In PBEsol the oxide's inner atoms hold a little charge at the Fermi level, in the tails of the electrode's states or in states of their own. The clean oxide has filled states of its own in its gap, 0.7 and 1.3 eV under the Fermi level in r²SCAN. With a free spin HSE06 makes a false magnet of this electrode (0.12 μB on its average atom), so its values here have no spin. The Ti-ended electrode has taken more than the further oxygen, and has left three or four neutral O vacancies through the film, so this oxide is reduced, and most of its inner sites lie near one. ", "HSE06": 6.38, "LAK": 6.85, "r²SCAN": 6.84, "PBEsol": 6.73}, {"member": "TiN(111) with 5.2 more O per nm², 1.6 Å from the electrode's outer plane at interface 2, where O275 had three Hf and three Ti", "note": "In LAK, r²SCAN and PBEsol the oxide's inner atoms hold a little charge at the Fermi level, in the tails of the electrode's states or in states of their own. The clean oxide has filled states of its own in its gap, 0.7 and 1.3 eV under the Fermi level in r²SCAN. With a free spin HSE06 makes a false magnet of this electrode (0.12 μB on its average atom), so its values here have no spin. The Ti-ended electrode has taken more than the further oxygen, and has left three or four neutral O vacancies through the film, so this oxide is reduced, and most of its inner sites lie near one. ", "HSE06": 5.98, "LAK": 6.66, "r²SCAN": 6.45, "PBEsol": 6.1}, {"member": "Ti₃AlC(001), 1.8 Å from the electrode's outer plane at interface 1, where O237 had two Hf and one Al", "note": "In r²SCAN and PBEsol the oxide's inner atoms hold a little charge at the Fermi level, in the tails of the electrode's states or in states of their own. With a free spin HSE06 makes a false magnet of this electrode (0.10 μB on its average atom), so its values here have no spin. In LAK the spins of far atoms differ from the clean stack's, which adds noise to that energy.", "HSE06": 1.24, "LAK": 1.51, "r²SCAN": 1.28, "PBEsol": 0.97}, {"member": "Ti₃AlC(001), 2.1 Å from the electrode's outer plane at interface 2, where O217 had two Hf and one Ti", "note": "The barrier's shift is this form's, and not the defect's in general. In r²SCAN another form is 0.06 eV higher, and at this cell's density shifts it by +0.14 eV instead of +0.02. In r²SCAN and PBEsol the oxide's inner atoms hold a little charge at the Fermi level, in the tails of the electrode's states or in states of their own. With a free spin HSE06 makes a false magnet of this electrode (0.10 μB on its average atom), so its values here have no spin.", "HSE06": 1.35, "LAK": 1.71, "r²SCAN": 1.49, "PBEsol": 1.27}, {"member": "W(110) with 6.2 more O per nm², 1.4 Å from the electrode's outer plane at interface 2, where O181 had three W and one Hf", "HSE06": 5.25, "LAK": 5.24, "r²SCAN": 4.93, "PBEsol": 4.54}, {"member": "W(110) with 6.2 more O per nm², 1.5 Å from the electrode's outer plane at interface 1, where O97 had two W and one Hf", "HSE06": 4.61, "LAK": 4.6, "r²SCAN": 4.36, "PBEsol": 4.02}, {"member": "W(110), 1.2 Å from the electrode's outer plane at interface 1, where O82 had three W and one Hf", "note": "In r²SCAN this glass's bands lie about 0.3 eV lower in its middle than near its faces, which a charged defect feels, and which the given edges average out. ", "HSE06": 4.5, "LAK": 4.73, "r²SCAN": 4.46, "PBEsol": 4.07}, {"member": "W(110), 1.3 Å from the electrode's outer plane at interface 2, where O149 had three W and one Hf", "note": "In r²SCAN this glass's bands lie about 0.3 eV lower in its middle than near its faces, which a charged defect feels, and which the given edges average out. ", "HSE06": 4.6, "LAK": 4.91, "r²SCAN": 4.47, "PBEsol": 4.03}], "agreement": {"margin": 0.05, "all methods": {"on_each_member's_sign": {"agree": 16, "disagree": 0}, "on_each_pair's_order": {"agree": 105, "disagree": 7, "too_close_to_tell": 8}}, "LAK against HSE06": {"on_each_member's_sign": {"agree": 16, "disagree": 0}, "on_each_pair's_order": {"agree": 109, "disagree": 5, "too_close_to_tell": 6}, "mean_difference": 0.195, "mean_absolute_difference_as_percent_of_the_mean_size": 6.8, "mean_absolute_difference_in_changes_between_members_as_percent_of_their_mean_size": 18.5}, "r²SCAN against HSE06": {"on_each_member's_sign": {"agree": 16, "disagree": 0}, "on_each_pair's_order": {"agree": 112, "disagree": 2, "too_close_to_tell": 6}, "mean_difference": 0.0944, "mean_absolute_difference_as_percent_of_the_mean_size": 5.2, "mean_absolute_difference_in_changes_between_members_as_percent_of_their_mean_size": 15.7}, "PBEsol against HSE06": {"on_each_member's_sign": {"agree": 16, "disagree": 0}, "on_each_pair's_order": {"agree": 111, "disagree": 2, "too_close_to_tell": 7}, "mean_difference": -0.129, "mean_absolute_difference_as_percent_of_the_mean_size": 6.9, "mean_absolute_difference_in_changes_between_members_as_percent_of_their_mean_size": 20.6}}}, {"quantity": "the energy of moving that O atom to a place in a vacancy of N that the electrode already has, in eV", "methods_and_checks": ["Plane-wave PAW DFT, with waves that fade out about a cutoff of 510 eV and end at 561, a shifted 2×2×1 k-mesh and 0.2 eV of Gaussian smearing, extrapolated to none. The meta-GGA r²SCAN relaxed all the atoms, and so did the screened hybrid HSE06 for a defect that was put over 3.5 Å into the oxide. The other values, with the meta-GGA LAK's and the GGA PBEsol's, are single points on r²SCAN's structures. Each functional's last run had a search for lower electronic states, and a free spin unless a note says otherwise. A hybrid gives the oxide the widest gap of these, and is the least suited to the metal. Against 10 measured barriers for electrons, in stacks with stoichiometric interfaces, HSE06 was 1.34 eV off on average (42% of their size), mostly too low. That failed our check, as it did no better between like cases than predicting no change. Against 8 measured barriers for electrons, in stacks with oxidised interfaces, HSE06 was 0.80 eV off on average (25% of their size), mostly too low. That failed our check, as it did no better between like cases than predicting no change. A defect's shift of the barrier had the measured sign in 9 of 9 cases in HSE06, as a median over sites, though 7 of those medians were under 0.1 eV. No formation energy or size of a shift was checked. The members also differ in their sites' own bonding. Each stack has its own density, of 6 to 11 × 10¹³ defects per cm², and no energy is corrected to a lone defect."], "members": [{"member": "TaN(001) with 4.8 more O per nm², 2.0 Å from the electrode's outer plane at interface 1, where O263 had two Hf and one Ta", "note": "In r²SCAN N114 has left its site, in the electrode's outer plane at interface 1, for a place 2.1 Å away and 1.5 Å from the electrode's outer plane at interface 1. So the values are of the defect together with that rearrangement. It's only metastable here: a relaxation in which the vacancy hopped or its surroundings rebonded gave a lower formation energy, of about 3.54 eV in r²SCAN. ", "HSE06": 3.11, "LAK": 2.71, "r²SCAN": 2.88, "PBEsol": 3.06}, {"member": "TaN(001) with 4.8 more O per nm², 2.0 Å from the electrode's outer plane at interface 2, where O308 had two Hf and one Ta", "note": "In r²SCAN N7 has left its own site and taken the O's, so the values include that move, and the vacancy is no longer at the place given. The barrier's shift is this form's, and not the defect's in general. In r²SCAN another form, in which no atom has left its site, is 0.42 eV higher, and at this cell's density shifts it by −0.16 eV instead of −0.04. ", "HSE06": 3.22, "LAK": 3.18, "r²SCAN": 3.12, "PBEsol": 3.06}, {"member": "TaN(001), 1.9 Å from the electrode's outer plane at interface 2, where O150 had two Hf and one Ta", "note": "In r²SCAN N2 has left its own site and taken the O's, so the values include that move, and the vacancy is no longer at the place given. In r²SCAN the bonding also changed over 5 Å from the defect (Ta21–O204), which is particular to this model, and the bands' shifts include that dipole. The barrier's shift is this form's, and not the defect's in general. In r²SCAN another form, in which no atom has left its site, is 0.12 eV higher, and at this cell's density shifts it by −0.03 eV instead of +0.22. ", "HSE06": 3.82, "LAK": 3.83, "r²SCAN": 3.64, "PBEsol": 3.07}, {"member": "TaN(001), 2.1 Å from the electrode's outer plane at interface 1, where O193 had three Hf and one Ta", "HSE06": 4.61, "LAK": 5.1, "r²SCAN": 4.59, "PBEsol": 3.87}, {"member": "TiN(001), 2.0 Å from the electrode's outer plane at interface 1, where O150 had two Hf and one Ti", "HSE06": 1.69, "LAK": 1.48, "r²SCAN": 1.39, "PBEsol": 1.32}, {"member": "TiN(001), 2.2 Å from the electrode's outer plane at interface 2, where O261 had three Hf and one Ti", "note": "In r²SCAN N18 has left its own site and taken the O's, so the values include that move, and the vacancy is no longer at the place given. The barrier's shift is this form's, and not the defect's in general. In r²SCAN another form, in which no atom has left its site, is 1.11 eV higher, and at this cell's density shifts it by +0.01 eV instead of +0.12. ", "HSE06": 1.04, "LAK": 0.91, "r²SCAN": 0.87, "PBEsol": 0.93}, {"member": "TiN(111) with 5.2 more O per nm², 1.3 Å from the electrode's outer plane at interface 1, where O268 had three Ti and one Hf", "note": "In r²SCAN N83 has left its own site and taken the O's, so the values include that move, and the vacancy is no longer at the place given. The barrier's shift is this form's, and not the defect's in general. In r²SCAN another form, in which no atom has left its site, is 0.11 eV higher, and at this cell's density shifts it by −0.06 eV instead of +0.18. In PBEsol the oxide's inner atoms hold a little charge at the Fermi level, in the tails of the electrode's states or in states of their own. The clean oxide has filled states of its own in its gap, 0.7 and 1.3 eV under the Fermi level in r²SCAN. With a free spin HSE06 makes a false magnet of this electrode (0.12 μB on its average atom), so its values here have no spin. The Ti-ended electrode has taken more than the further oxygen, and has left three or four neutral O vacancies through the film, so this oxide is reduced, and most of its inner sites lie near one. ", "HSE06": 0.98, "LAK": 0.68, "r²SCAN": 0.85, "PBEsol": 1.1}, {"member": "TiN(111) with 5.2 more O per nm², 1.6 Å from the electrode's outer plane at interface 2, where O275 had three Hf and three Ti", "note": "In LAK, r²SCAN and PBEsol the oxide's inner atoms hold a little charge at the Fermi level, in the tails of the electrode's states or in states of their own. The clean oxide has filled states of its own in its gap, 0.7 and 1.3 eV under the Fermi level in r²SCAN. With a free spin HSE06 makes a false magnet of this electrode (0.12 μB on its average atom), so its values here have no spin. The Ti-ended electrode has taken more than the further oxygen, and has left three or four neutral O vacancies through the film, so this oxide is reduced, and most of its inner sites lie near one. ", "HSE06": 0.57, "LAK": 0.49, "r²SCAN": 0.47, "PBEsol": 0.47}], "agreement": {"margin": 0.05, "all methods": {"on_each_member's_sign": {"agree": 8, "disagree": 0}, "on_each_pair's_order": {"agree": 24, "disagree": 1, "too_close_to_tell": 3}}, "LAK against HSE06": {"on_each_member's_sign": {"agree": 8, "disagree": 0}, "on_each_pair's_order": {"agree": 28, "disagree": 0}, "mean_difference": -0.0825, "mean_absolute_difference_as_percent_of_the_mean_size": 8.7, "mean_absolute_difference_in_changes_between_members_as_percent_of_their_mean_size": 16.5}, "r²SCAN against HSE06": {"on_each_member's_sign": {"agree": 8, "disagree": 0}, "on_each_pair's_order": {"agree": 27, "disagree": 0, "too_close_to_tell": 1}, "mean_difference": -0.154, "mean_absolute_difference_as_percent_of_the_mean_size": 6.5, "mean_absolute_difference_in_changes_between_members_as_percent_of_their_mean_size": 5.7}, "PBEsol against HSE06": {"on_each_member's_sign": {"agree": 8, "disagree": 0}, "on_each_pair's_order": {"agree": 24, "disagree": 1, "too_close_to_tell": 3}, "mean_difference": -0.27, "mean_absolute_difference_as_percent_of_the_mean_size": 12.6, "mean_absolute_difference_in_changes_between_members_as_percent_of_their_mean_size": 20.6}}}, {"quantity": "the energy of moving that O atom to a place on an inner site of the electrode's N, which is pushed towards the interface or into it, in eV", "methods_and_checks": ["Plane-wave PAW DFT, with waves that fade out about a cutoff of 510 eV and end at 561, a shifted 2×2×1 k-mesh and 0.2 eV of Gaussian smearing, extrapolated to none. The meta-GGA r²SCAN relaxed all the atoms, and so did the screened hybrid HSE06 for a defect that was put over 3.5 Å into the oxide. The other values, with the meta-GGA LAK's and the GGA PBEsol's, are single points on r²SCAN's structures. Each functional's last run had a search for lower electronic states, and a free spin unless a note says otherwise. A hybrid gives the oxide the widest gap of these, and is the least suited to the metal. Against 10 measured barriers for electrons, in stacks with stoichiometric interfaces, HSE06 was 1.34 eV off on average (42% of their size), mostly too low. That failed our check, as it did no better between like cases than predicting no change. Against 8 measured barriers for electrons, in stacks with oxidised interfaces, HSE06 was 0.80 eV off on average (25% of their size), mostly too low. That failed our check, as it did no better between like cases than predicting no change. A defect's shift of the barrier had the measured sign in 9 of 9 cases in HSE06, as a median over sites, though 7 of those medians were under 0.1 eV. No formation energy or size of a shift was checked. The members also differ in their sites' own bonding. Each stack has its own density, of 6 to 11 × 10¹³ defects per cm², and no energy is corrected to a lone defect."], "members": [{"member": "TiN(001) with 5.2 more O per nm², 2.1 Å from the electrode's outer plane at interface 1, where O287 had one Hf and one Ti", "note": "In r²SCAN this glass's bands lie about 0.3 eV higher in its middle than near its faces, which a charged defect feels, and which the given edges average out. ", "HSE06": 4.0, "LAK": 4.5, "r²SCAN": 4.1, "PBEsol": 3.44}, {"member": "TiN(001) with 5.2 more O per nm², 2.1 Å from the electrode's outer plane at interface 2, where O248 had two Hf and one Ti", "note": "In r²SCAN O271 has left its site, 4.4 Å from the electrode's outer plane at interface 2, in the amorphous HfO₂, for a place 1.9 Å away and 2.8 Å from the electrode's outer plane at interface 2. So the values are of the defect together with that rearrangement. In r²SCAN the bonding also changed over 5 Å from the defect (Hf168–O289 and Hf203–O243), which is particular to this model, and the bands' shifts include that dipole. Atoms there moved by up to 0.7 Å, so in another cell the energy could differ by half an eV or more. The barrier's shift is this form's, and not the defect's in general. In r²SCAN another form, in which no atom has left its site, is 0.02 eV higher, and at this cell's density shifts it by −0.38 eV instead of −0.55. In r²SCAN this glass's bands lie about 0.3 eV higher in its middle than near its faces, which a charged defect feels, and which the given edges average out. ", "HSE06": 5.16, "LAK": 5.51, "r²SCAN": 5.18, "PBEsol": 4.53}], "agreement": {"margin": 0.05, "all methods": {"on_each_member's_sign": {"agree": 2, "disagree": 0}, "on_each_pair's_order": {"agree": 1, "disagree": 0}}, "LAK against HSE06": {"on_each_member's_sign": {"agree": 2, "disagree": 0}, "on_each_pair's_order": {"agree": 1, "disagree": 0}, "mean_difference": 0.425, "mean_absolute_difference_as_percent_of_the_mean_size": 9.3, "mean_absolute_difference_in_changes_between_members_as_percent_of_their_mean_size": 12.9}, "r²SCAN against HSE06": {"on_each_member's_sign": {"agree": 2, "disagree": 0}, "on_each_pair's_order": {"agree": 1, "disagree": 0}, "mean_difference": 0.06, "mean_absolute_difference_as_percent_of_the_mean_size": 1.3, "mean_absolute_difference_in_changes_between_members_as_percent_of_their_mean_size": 6.9}, "PBEsol against HSE06": {"on_each_member's_sign": {"agree": 2, "disagree": 0}, "on_each_pair's_order": {"agree": 1, "disagree": 0}, "mean_difference": -0.595, "mean_absolute_difference_as_percent_of_the_mean_size": 13.0, "mean_absolute_difference_in_changes_between_members_as_percent_of_their_mean_size": 6.0}}}, {"quantity": "the energy of moving that O atom to a place in a vacancy of C that the electrode already has, in eV", "methods_and_checks": ["Plane-wave PAW DFT, with waves that fade out about a cutoff of 510 eV and end at 561, a shifted 2×2×1 k-mesh and 0.2 eV of Gaussian smearing, extrapolated to none. The meta-GGA r²SCAN relaxed all the atoms, and so did the screened hybrid HSE06 for a defect that was put over 3.5 Å into the oxide. The other values, with the meta-GGA LAK's and the GGA PBEsol's, are single points on r²SCAN's structures. Each functional's last run had a search for lower electronic states, and a free spin unless a note says otherwise. A hybrid gives the oxide the widest gap of these, and is the least suited to the metal. Against 10 measured barriers for electrons, in stacks with stoichiometric interfaces, HSE06 was 1.34 eV off on average (42% of their size), mostly too low. That failed our check, as it did no better between like cases than predicting no change. Against 8 measured barriers for electrons, in stacks with oxidised interfaces, HSE06 was 0.80 eV off on average (25% of their size), mostly too low. That failed our check, as it did no better between like cases than predicting no change. A defect's shift of the barrier had the measured sign in 9 of 9 cases in HSE06, as a median over sites, though 7 of those medians were under 0.1 eV. No formation energy or size of a shift was checked. The members also differ in their sites' own bonding. Each stack has its own density, of 6 to 11 × 10¹³ defects per cm², and no energy is corrected to a lone defect."], "members": [{"member": "Ti₃AlC(001), 1.8 Å from the electrode's outer plane at interface 1, where O237 had two Hf and one Al", "note": "In r²SCAN and PBEsol the oxide's inner atoms hold a little charge at the Fermi level, in the tails of the electrode's states or in states of their own. With a free spin HSE06 makes a false magnet of this electrode (0.10 μB on its average atom), so its values here have no spin. In LAK the spins of far atoms differ from the clean stack's, which adds noise to that energy.", "HSE06": -0.12, "LAK": 0.12, "r²SCAN": -0.21, "PBEsol": -0.64}, {"member": "Ti₃AlC(001), 2.1 Å from the electrode's outer plane at interface 2, where O217 had two Hf and one Ti", "note": "The barrier's shift is this form's, and not the defect's in general. In r²SCAN another form is 0.06 eV higher, and at this cell's density shifts it by +0.14 eV instead of +0.02. In r²SCAN and PBEsol the oxide's inner atoms hold a little charge at the Fermi level, in the tails of the electrode's states or in states of their own. With a free spin HSE06 makes a false magnet of this electrode (0.10 μB on its average atom), so its values here have no spin.", "HSE06": 0.0, "r²SCAN": -0.01, "PBEsol": -0.34}]}]}